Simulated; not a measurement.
{"material": "amorphous Si₁O₁.₂₂N₀.₅₂ on Si", "family": "amorphous insulators on silicon, germanium and other cubic channels", "design": {"channel": "Si", "host": "Si", "guest": "Si", "share": 0.2, "nitrogen": 0.3}, "what": "one periodic stack of amorphous Si₁O₁.₂₂N₀.₅₂ and Si(001), with two interfaces", "formula": "N30O71Si138", "method": "A stack is periodic, with two abrupt interfaces on Si(001), and has no native oxide, interlayer, hydrogen or fixed charge. The insulator has just enough extra anions to take the electrons of the faces' cut bonds. The insulator was melted and quenched between the faces by the learned potential PET-MAD, with every mass set to 25 u, under restraints that keep the channel whole, its back bonds free of anions, the anions apart and the film unpolarised. Then r²SCAN relaxed it for up to about eight steps at one k-point, with the channel's inner planes held, and lined up the two sides by the potentials at their atoms. The insulator's edges are medians over 6 cells of the glass alone, which PET-MAD quenched and r²SCAN relaxed. They are from PBE0 with 1/ε∞ of exact exchange, in one snapshot of PET-MAD's zero-point and 300 K vibrations. The channel's edges are HSE06's at r²SCAN's lattice, with the valence edge raised as spin–orbit coupling raises r²SCAN's. The code is our DFT code, but for the channel's lattice and spin–orbit shift and the glass's ε∞, which are VASP's.", "check_against_measurements": {"summary": "This method failed its check, against internal photoemission from one group on 12 channels and photoemission from seven groups on silicon. Between channels, a change in the insulator's conduction edge over the channel's valence edge was 0.68 eV off (root mean square), where 0.5 was allowed and predicting no change gives 0.70. A change of insulator was 0.69 eV off for electrons, against 0.64, and 0.87 for holes, against 0.92. Without silica, both were about twice as far off as predicting no change. Against internal photoemission, the conduction edges of insulators other than silica lay 0.5 eV too low on silicon, on average, and 0.5 eV too high on germanium. Barriers for holes were 0.7 eV too high on average, and Al₂O₃'s and HfO₂'s on silicon 0.9 to 2.3 eV too high. Nine of the alloy channels weren't compared, SiGe among them. The channel's gap, which the barrier for electrons subtracts, is unchecked, as are the density, the permittivity and the bonds.", "properties": {}}, "caveats": ["The potential feels no long-range field, and it sets where the ions near the interface end up, and so the interface's dipole. Melting eight pairs again in r²SCAN moved their mean barriers by up to 0.7 eV, and the standard errors leave that out.", "A stack has a gap if r²SCAN gives it over 0.3 eV at its one k-point. The others are averaged in, and the mean is unsound if they are the majority.", "By our own rule, a cell is partly crystallised if its cations' strongest Bragg peak is over half a perfect crystal's. Glassy ones have 0.15 to 0.4 of it, and some lie between.", "The hybrid's gaps of these glasses can miss those of real films by about 2 eV either way. Silica's is 9.9 eV against a measured 8.9 (Afanas'ev and Stesmans, 2000)."], "against_photoemission": "This very pair wasn't compared. In the check's SiO₂ on Si, the insulator's conduction edge over the channel's valence edge is 0.11 eV below the median of 3 series of measurements (whose values span 0.2 eV), and the barrier for holes is 1.13 eV above the median of 5 series of measurements (whose values span 0.5 eV). Nitrogen moves the valence edge, and this design may miss by another amount.", "this_stack": {"electron_barrier_ev": 2.618, "hole_barrier_ev": 2.839, "r2scan_gap_at_one_k_point_ev": 0.08}, "mean_of_all_stacks": {"electron_barrier_ev": 2.329, "hole_barrier_ev": 3.129, "percent_with_a_gap": 60.0}, "partly_crystallised": false, "strongest_bragg_peak_of_the_cations": 0.173, "mean_atom_of_the_channel_faces": {"bonds_to_insulator_anions": 2.0, "bonds_to_insulator_cations": 0.0, "bonds_along_the_face": 0.125, "share_with_under_four_bonds": 0.0}, "largest_force_left_ev_angstrom": 0.053, "quench_ps": 13.8, "structure_from_learned_potential": {"lattice_angstrom": [[10.88, 0.0, 0.0], [0.0, 10.88, 0.0], [0.0, 0.0, 31.883]], "sites_fractional": [["Si", 0.0458, 0.0093, 0.4304], ["Si", 0.2242, 0.2406, 0.4287], ["Si", 0.9692, 0.4887, 0.4244], ["Si", 0.2873, 0.7847, 0.4214], ["Si", 0.48, 0.9984, 0.4234], ["Si", 0.7907, 0.2587, 0.4349], ["Si", 0.5216, 0.5348, 0.4318], ["Si", 0.7224, 0.7402, 0.4359], ["Si", 0.1198, 0.3811, 0.3846], ["Si", 0.3689, 0.1379, 0.3832], ["Si", 0.1365, 0.8801, 0.3801], ["Si", 0.3859, 0.6281, 0.3832], ["Si", 0.6281, 0.3727, 0.3926], ["Si", 0.8861, 0.1155, 0.3896], ["Si", 0.6276, 0.8788, 0.3859], ["Si", 0.8614, 0.637, 0.3859], ["Si", 0.9995, 0.2477, 0.3427], ["Si", 0.255, 0.0081, 0.339], ["Si", 0.9994, 0.7503, 0.3427], ["Si", 0.2516, 0.5029, 0.3426], ["Si", 0.5056, 0.2567, 0.3436], ["Si", 0.7543, 0.0017, 0.3438], ["Si", 0.5054, 0.7559, 0.3408], ["Si", 0.7467, 0.499, 0.344], ["Si", 0.125, 0.125, 0.2986], ["Si", 0.375, 0.375, 0.2986], ["Si", 0.125, 0.625, 0.2986], ["Si", 0.375, 0.875, 0.2986], ["Si", 0.625, 0.125, 0.2986], ["Si", 0.875, 0.375, 0.2986], ["Si", 0.625, 0.625, 0.2986], ["Si", 0.875, 0.875, 0.2986], ["Si", 0.0, 0.0, 0.2559], ["Si", 0.25, 0.25, 0.2559], ["Si", 0.0, 0.5, 0.2559], ["Si", 0.25, 0.75, 0.2559], ["Si", 0.5, 0.0, 0.2559], ["Si", 0.75, 0.25, 0.2559], ["Si", 0.5, 0.5, 0.2559], ["Si", 0.75, 0.75, 0.2559], ["Si", 0.125, 0.375, 0.2133], ["Si", 0.375, 0.125, 0.2133], ["Si", 0.125, 0.875, 0.2133], ["Si", 0.375, 0.625, 0.2133], ["Si", 0.625, 0.375, 0.2133], ["Si", 0.875, 0.125, 0.2133], ["Si", 0.625, 0.875, 0.2133], ["Si", 0.875, 0.625, 0.2133], ["Si", 0.0, 0.25, 0.1706], ["Si", 0.25, 0.0, 0.1706], ["Si", 0.0, 0.75, 0.1706], ["Si", 0.25, 0.5, 0.1706], ["Si", 0.5, 0.25, 0.1706], ["Si", 0.75, 0.0, 0.1706], ["Si", 0.5, 0.75, 0.1706], ["Si", 0.75, 0.5, 0.1706], ["Si", 0.125, 0.125, 0.128], ["Si", 0.375, 0.375, 0.128], ["Si", 0.125, 0.625, 0.128], ["Si", 0.375, 0.875, 0.128], ["Si", 0.625, 0.125, 0.128], ["Si", 0.875, 0.375, 0.128], ["Si", 0.625, 0.625, 0.128], ["Si", 0.875, 0.875, 0.128], ["Si", 0.9959, 0.0038, 0.0852], ["Si", 0.2533, 0.2493, 0.0846], ["Si", 0.9994, 0.498, 0.085], ["Si", 0.2506, 0.7512, 0.085], ["Si", 0.493, 0.006, 0.0868], ["Si", 0.7467, 0.2557, 0.0857], ["Si", 0.5003, 0.497, 0.0837], ["Si", 0.7497, 0.7516, 0.0859], ["Si", 0.1246, 0.3697, 0.0435], ["Si", 0.3715, 0.1214, 0.039], ["Si", 0.1252, 0.882, 0.0438], ["Si", 0.3822, 0.6297, 0.0418], ["Si", 0.6141, 0.3607, 0.0394], ["Si", 0.8802, 0.1425, 0.0444], ["Si", 0.6236, 0.8841, 0.0471], ["Si", 0.8718, 0.6258, 0.0434], ["Si", 0.0182, 0.2311, 0.9857], ["Si", 0.2324, 0.008, 0.9942], ["Si", 0.0331, 0.7238, 0.0047], ["Si", 0.2433, 0.5105, 0.0023], ["Si", 0.5487, 0.1703, 0.9973], ["Si", 0.7268, 0.0336, 0.0079], ["Si", 0.4665, 0.8024, 0.0043], ["Si", 0.7335, 0.5045, 0.0033], ["O", 0.3479, 0.2728, 0.6111], ["N", 0.8977, 0.209, 0.9482], ["O", 0.5524, 0.8855, 0.7414], ["Si", 0.1557, 0.9941, 0.7205], ["Si", 0.61, 0.5294, 0.6985], ["O", 0.7763, 0.1294, 0.8817], ["Si", 0.0799, 0.7201, 0.9106], ["O", 0.5189, 0.1478, 0.9471], ["O", 0.0724, 0.7215, 0.5247], ["O", 0.968, 0.2041, 0.6512], ["Si", 0.3325, 0.6954, 0.8744], ["Si", 0.6695, 0.7938, 0.7316], ["Si", 0.4289, 0.6182, 0.6375], ["N", 0.0944, 0.8099, 0.628], ["O", 0.641, 0.9867, 0.5231], ["O", 0.9179, 0.4065, 0.6908], ["Si", 0.6946, 0.2448, 0.8665], ["O", 0.0844, 0.2655, 0.7267], ["N", 0.2396, 0.7757, 0.905], ["N", 0.6295, 0.8792, 0.842], ["O", 0.6993, 0.3356, 0.9079], ["O", 0.2664, 0.9826, 0.6019], ["O", 0.9204, 0.4125, 0.8982], ["N", 0.7852, 0.8352, 0.47], ["Si", 0.8305, 0.3437, 0.9316], ["O", 0.7902, 0.2742, 0.7448], ["O", 0.6084, 0.8855, 0.6143], ["N", 0.1439, 0.969, 0.8577], ["O", 0.6613, 0.7691, 0.5433], ["O", 0.884, 0.375, 0.4417], ["O", 0.8926, 0.946, 0.8249], ["N", 0.4295, 0.7745, 0.8438], ["O", 0.9533, 0.7952, 0.696], ["O", 0.216, 0.7471, 0.4645], ["N", 0.3977, 0.0125, 0.8826], ["N", 0.7896, 0.9805, 0.9624], ["Si", 0.4238, 0.3859, 0.5872], ["N", 0.4456, 0.0335, 0.7967], ["Si", 0.858, 0.4857, 0.6516], ["O", 0.529, 0.7838, 0.9582], ["O", 0.0284, 0.0242, 0.5926], ["N", 0.9989, 0.7534, 0.869], ["O", 0.7359, 0.2343, 0.6616], ["N", 0.6625, 0.6327, 0.734], ["O", 0.3837, 0.8904, 0.4388], ["O", 0.6013, 0.2141, 0.5315], ["O", 0.0218, 0.5553, 0.4661], ["Si", 0.5844, 0.7266, 0.848], ["Si", 0.0999, 0.5442, 0.6726], ["N", 0.8664, 0.3879, 0.6099], ["Si", 0.2947, 0.3634, 0.6488], ["O", 0.7001, 0.0309, 0.7822], ["O", 0.0026, 0.7188, 0.7781], ["O", 0.3928, 0.261, 0.7683], ["O", 0.0743, 0.3556, 0.9599], ["Si", 0.6851, 0.2548, 0.7093], ["Si", 0.0176, 0.5666, 0.7743], ["O", 0.2324, 0.0003, 0.9428], ["Si", 0.1321, 0.9664, 0.6227], ["N", 0.1435, 0.3958, 0.6606], ["O", 0.7839, 0.1882, 0.4813], ["N", 0.8638, 0.5087, 0.7815], ["Si", 0.6476, 0.5346, 0.6044], ["Si", 0.5387, 0.0877, 0.5138], ["O", 0.4216, 0.4912, 0.4678], ["N", 0.7665, 0.7896, 0.7744], ["Si", 0.8398, 0.3446, 0.7869], ["Si", 0.001, 0.9065, 0.8596], ["O", 0.9657, 0.2653, 0.797], ["N", 0.7072, 0.5264, 0.6555], ["N", 0.0017, 0.7763, 0.9562], ["Si", 0.8733, 0.8577, 0.9395], ["Si", 0.8815, 0.0233, 0.5827], ["Si", 0.9552, 0.7477, 0.647], ["Si", 0.4723, 0.9383, 0.8402], ["O", 0.6545, 0.6216, 0.8204], ["O", 0.7686, 0.7513, 0.9339], ["O", 0.5133, 0.0863, 0.4639], ["O", 0.6404, 0.5812, 0.9726], ["O", 0.0915, 0.5724, 0.9198], ["Si", 0.0685, 0.1888, 0.7706], ["N", 0.1213, 0.5068, 0.8056], ["O", 0.0442, 0.9253, 0.4734], ["Si", 0.3091, 0.4111, 0.9088], ["Si", 0.7391, 0.8731, 0.5169], ["O", 0.3394, 0.7402, 0.6391], ["N", 0.3268, 0.5374, 0.8712], ["O", 0.1366, 0.0188, 0.6706], ["Si", 0.8498, 0.0785, 0.9229], ["Si", 0.3332, 0.9509, 0.5573], ["O", 0.2672, 0.3068, 0.4726], ["O", 0.7433, 0.3161, 0.8252], ["Si", 0.0582, 0.429, 0.9153], ["O", 0.9895, 0.5097, 0.5469], ["O", 0.3577, 0.3117, 0.6911], ["Si", 0.1993, 0.4756, 0.8451], ["N", 0.5858, 0.381, 0.7154], ["Si", 0.8587, 0.4597, 0.5623], ["O", 0.7151, 0.8555, 0.6883], ["Si", 0.4584, 0.154, 0.9], ["Si", 0.029, 0.3053, 0.6822], ["Si", 0.5595, 0.7885, 0.5785], ["O", 0.8292, 0.7754, 0.6232], ["O", 0.8521, 0.923, 0.5478], ["N", 0.6253, 0.6301, 0.4495], ["N", 0.0856, 0.5915, 0.7234], ["O", 0.5571, 0.1902, 0.8633], ["Si", 0.7573, 0.9128, 0.8082], ["O", 0.7593, 0.5667, 0.5731], ["Si", 0.5654, 0.0284, 0.7584], ["Si", 0.7354, 0.8822, 0.6397], ["N", 0.5669, 0.1526, 0.7237], ["Si", 0.0756, 0.5761, 0.5121], ["O", 0.1325, 0.1283, 0.4433], ["O", 0.3915, 0.3837, 0.5388], ["O", 0.0473, 0.0503, 0.7509], ["O", 0.1165, 0.123, 0.9921], ["Si", 0.3257, 0.1287, 0.7784], ["N", 0.9319, 0.9605, 0.9051], ["O", 0.2121, 0.5166, 0.5136], ["O", 0.818, 0.0022, 0.6298], ["O", 0.1635, 0.8463, 0.7293], ["N", 0.542, 0.6496, 0.6032], ["O", 0.5845, 0.6562, 0.8938], ["O", 0.4799, 0.5925, 0.6843], ["N", 0.8237, 0.1677, 0.5744], ["O", 0.3561, 0.8978, 0.9996], ["Si", 0.1358, 0.8301, 0.4969], ["O", 0.791, 0.3729, 0.529], ["O", 0.2237, 0.9113, 0.5265], ["N", 0.3539, 0.49, 0.6222], ["O", 0.3852, 0.2862, 0.9046], ["Si", 0.3208, 0.4267, 0.4968], ["O", 0.4116, 0.0659, 0.5396], ["O", 0.4267, 0.8366, 0.5633], ["Si", 0.8415, 0.2396, 0.6237], ["Si", 0.4657, 0.2802, 0.7243], ["O", 0.1954, 0.1781, 0.7984], ["N", 0.1716, 0.3726, 0.884], ["Si", 0.7486, 0.6291, 0.7798], ["O", 0.3054, 0.4637, 0.9567], ["O", 0.8257, 0.4266, 0.9735], ["Si", 0.7508, 0.2307, 0.5294], ["Si", 0.1983, 0.7033, 0.6397], ["O", 0.2833, 0.0588, 0.7351], ["O", 0.1395, 0.6187, 0.9987], ["Si", 0.2464, 0.9481, 0.8951], ["Si", 0.0521, 0.7474, 0.7311], ["O", 0.5719, 0.4064, 0.5943], ["Si", 0.6344, 0.6945, 0.9396], ["N", 0.9695, 0.5936, 0.6461]]}, "structure_after_r2scan": {"lattice_angstrom": [[10.88, 0.0, 0.0], [0.0, 10.88, 0.0], [0.0, 0.0, 31.883]], "sites_fractional": [["Si", 0.0438, 0.0015, 0.4289], ["Si", 0.2225, 0.2324, 0.4268], ["Si", 0.9674, 0.48, 0.4237], ["Si", 0.2823, 0.7771, 0.4194], ["Si", 0.4754, 0.9908, 0.4232], ["Si", 0.788, 0.2493, 0.4331], ["Si", 0.5145, 0.523, 0.4286], ["Si", 0.7234, 0.7313, 0.4329], ["Si", 0.1194, 0.3758, 0.3837], ["Si", 0.3687, 0.1322, 0.3822], ["Si", 0.1332, 0.8742, 0.3789], ["Si", 0.3802, 0.6228, 0.3817], ["Si", 0.6267, 0.3638, 0.3918], ["Si", 0.885, 0.1086, 0.3884], ["Si", 0.6248, 0.8768, 0.3848], ["Si", 0.8633, 0.6283, 0.384], ["Si", 0.9972, 0.2442, 0.3424], ["Si", 0.2522, 0.004, 0.3388], ["Si", 0.997, 0.7471, 0.3416], ["Si", 0.2484, 0.4993, 0.3415], ["Si", 0.5035, 0.2531, 0.3428], ["Si", 0.7521, 0.9989, 0.3428], ["Si", 0.5028, 0.7523, 0.341], ["Si", 0.7435, 0.4939, 0.3437], ["Si", 0.125, 0.125, 0.2986], ["Si", 0.375, 0.375, 0.2986], ["Si", 0.125, 0.625, 0.2986], ["Si", 0.375, 0.875, 0.2986], ["Si", 0.625, 0.125, 0.2986], ["Si", 0.875, 0.375, 0.2986], ["Si", 0.625, 0.625, 0.2986], ["Si", 0.875, 0.875, 0.2986], ["Si", 0.0, 0.0, 0.2559], ["Si", 0.25, 0.25, 0.2559], ["Si", 0.0, 0.5, 0.2559], ["Si", 0.25, 0.75, 0.2559], ["Si", 0.5, 0.0, 0.2559], ["Si", 0.75, 0.25, 0.2559], ["Si", 0.5, 0.5, 0.2559], ["Si", 0.75, 0.75, 0.2559], ["Si", 0.125, 0.375, 0.2133], ["Si", 0.375, 0.125, 0.2133], ["Si", 0.125, 0.875, 0.2133], ["Si", 0.375, 0.625, 0.2133], ["Si", 0.625, 0.375, 0.2133], ["Si", 0.875, 0.125, 0.2133], ["Si", 0.625, 0.875, 0.2133], ["Si", 0.875, 0.625, 0.2133], ["Si", 0.0, 0.25, 0.1706], ["Si", 0.25, 0.0, 0.1706], ["Si", 0.0, 0.75, 0.1706], ["Si", 0.25, 0.5, 0.1706], ["Si", 0.5, 0.25, 0.1706], ["Si", 0.75, 0.0, 0.1706], ["Si", 0.5, 0.75, 0.1706], ["Si", 0.75, 0.5, 0.1706], ["Si", 0.125, 0.125, 0.128], ["Si", 0.375, 0.375, 0.128], ["Si", 0.125, 0.625, 0.128], ["Si", 0.375, 0.875, 0.128], ["Si", 0.625, 0.125, 0.128], ["Si", 0.875, 0.375, 0.128], ["Si", 0.625, 0.625, 0.128], ["Si", 0.875, 0.875, 0.128], ["Si", 0.9975, 0.004, 0.0845], ["Si", 0.2583, 0.2414, 0.0843], ["Si", 0.9955, 0.4993, 0.085], ["Si", 0.2516, 0.7516, 0.085], ["Si", 0.4949, 0.003, 0.0862], ["Si", 0.7485, 0.2542, 0.0851], ["Si", 0.5014, 0.4957, 0.0841], ["Si", 0.7507, 0.7492, 0.0849], ["Si", 0.1491, 0.3899, 0.0498], ["Si", 0.3739, 0.1166, 0.0374], ["Si", 0.1261, 0.8812, 0.0432], ["Si", 0.3896, 0.6349, 0.0426], ["Si", 0.6104, 0.3563, 0.0397], ["Si", 0.8836, 0.1439, 0.0426], ["Si", 0.6266, 0.884, 0.0455], ["Si", 0.8712, 0.6219, 0.0409], ["Si", 0.0044, 0.2122, 0.9823], ["Si", 0.2339, 0.0029, 0.9931], ["Si", 0.0345, 0.7237, 0.0051], ["Si", 0.2524, 0.5203, 0.003], ["Si", 0.5506, 0.1683, 0.9966], ["Si", 0.7288, 0.0337, 0.0065], ["Si", 0.4702, 0.8029, 0.0027], ["Si", 0.7314, 0.4938, 0.0034], ["O", 0.3418, 0.2534, 0.6083], ["N", 0.8995, 0.1976, 0.9408], ["O", 0.55, 0.8613, 0.7403], ["Si", 0.1553, 0.9683, 0.7201], ["Si", 0.6095, 0.5044, 0.6977], ["O", 0.7631, 0.1114, 0.8785], ["Si", 0.0806, 0.7135, 0.9121], ["O", 0.5219, 0.1386, 0.9461], ["O", 0.0711, 0.7111, 0.5235], ["O", 0.9682, 0.1807, 0.6491], ["Si", 0.3307, 0.6833, 0.8761], ["Si", 0.667, 0.7695, 0.7309], ["Si", 0.4276, 0.5957, 0.6369], ["N", 0.0932, 0.7835, 0.6284], ["O", 0.6415, 0.9676, 0.5205], ["O", 0.9185, 0.3823, 0.6895], ["Si", 0.686, 0.2303, 0.8641], ["O", 0.0826, 0.2386, 0.7256], ["N", 0.24, 0.7673, 0.9061], ["N", 0.6305, 0.8612, 0.8406], ["O", 0.6988, 0.3252, 0.9036], ["O", 0.2635, 0.9555, 0.6011], ["O", 0.9186, 0.416, 0.9013], ["N", 0.7869, 0.8178, 0.4688], ["Si", 0.8257, 0.3342, 0.9294], ["O", 0.7913, 0.2507, 0.7423], ["O", 0.6086, 0.8611, 0.6115], ["N", 0.1435, 0.9555, 0.8567], ["O", 0.6552, 0.7466, 0.5398], ["O", 0.8793, 0.3674, 0.4393], ["O", 0.8961, 0.9242, 0.8216], ["N", 0.4296, 0.7585, 0.8448], ["O", 0.9493, 0.7676, 0.6965], ["O", 0.2091, 0.7369, 0.4617], ["N", 0.3974, 0.9998, 0.8822], ["N", 0.7889, 0.976, 0.9607], ["Si", 0.4187, 0.3669, 0.5858], ["N", 0.4465, 0.012, 0.7959], ["Si", 0.8569, 0.4614, 0.6507], ["O", 0.5285, 0.7748, 0.9563], ["O", 0.0262, 0.9961, 0.5921], ["N", 0.0065, 0.7374, 0.8681], ["O", 0.7356, 0.2118, 0.6597], ["N", 0.6623, 0.6081, 0.7329], ["O", 0.3801, 0.881, 0.4365], ["O", 0.6041, 0.1957, 0.5306], ["O", 0.0155, 0.5473, 0.4656], ["Si", 0.5842, 0.7096, 0.8481], ["Si", 0.0956, 0.5185, 0.6745], ["N", 0.8667, 0.3659, 0.6083], ["Si", 0.2922, 0.3409, 0.6476], ["O", 0.7017, 0.0068, 0.7791], ["O", 0.0014, 0.6954, 0.7792], ["O", 0.391, 0.2364, 0.7658], ["O", 0.0579, 0.3534, 0.9684], ["Si", 0.6843, 0.2297, 0.7078], ["Si", 0.0151, 0.5425, 0.7764], ["O", 0.2268, 0.9977, 0.9414], ["Si", 0.1301, 0.9401, 0.6226], ["N", 0.142, 0.3724, 0.6601], ["O", 0.7832, 0.174, 0.4785], ["N", 0.8608, 0.4852, 0.7806], ["Si", 0.6448, 0.5107, 0.6036], ["Si", 0.5388, 0.0698, 0.5143], ["O", 0.4204, 0.4834, 0.4666], ["N", 0.7647, 0.7667, 0.7732], ["Si", 0.8374, 0.3209, 0.7852], ["Si", 0.0022, 0.89, 0.8582], ["O", 0.9623, 0.2398, 0.7954], ["N", 0.7061, 0.5022, 0.6541], ["N", 0.0019, 0.7751, 0.9561], ["Si", 0.8715, 0.8508, 0.9394], ["Si", 0.8792, 0.999, 0.5821], ["Si", 0.9527, 0.7227, 0.6475], ["Si", 0.4735, 0.9215, 0.8408], ["O", 0.6496, 0.6031, 0.8195], ["O", 0.7688, 0.743, 0.9343], ["O", 0.5071, 0.0739, 0.4646], ["O", 0.6406, 0.5722, 0.9725], ["O", 0.0912, 0.5668, 0.9237], ["Si", 0.0669, 0.1634, 0.7699], ["N", 0.1178, 0.4778, 0.8069], ["O", 0.0418, 0.9174, 0.4721], ["Si", 0.3043, 0.4007, 0.9117], ["Si", 0.7371, 0.8521, 0.5157], ["O", 0.3384, 0.7178, 0.6403], ["N", 0.3182, 0.5253, 0.8732], ["O", 0.136, 0.9942, 0.6701], ["Si", 0.8437, 0.0653, 0.9187], ["Si", 0.3328, 0.9294, 0.5567], ["O", 0.2681, 0.2974, 0.4703], ["O", 0.7355, 0.2934, 0.8214], ["Si", 0.0529, 0.4246, 0.9223], ["O", 0.9874, 0.4968, 0.546], ["O", 0.3594, 0.2848, 0.6882], ["Si", 0.1845, 0.4649, 0.8502], ["N", 0.5848, 0.3555, 0.7132], ["Si", 0.8589, 0.4403, 0.5615], ["O", 0.7091, 0.8291, 0.6866], ["Si", 0.4538, 0.1435, 0.9001], ["Si", 0.0281, 0.2797, 0.6813], ["Si", 0.5566, 0.7639, 0.5766], ["O", 0.8296, 0.7533, 0.6224], ["O", 0.849, 0.8982, 0.5473], ["N", 0.6205, 0.623, 0.4406], ["N", 0.0807, 0.566, 0.7248], ["O", 0.5457, 0.1845, 0.8618], ["Si", 0.7586, 0.8919, 0.8069], ["O", 0.7549, 0.5433, 0.5715], ["Si", 0.5649, 0.0041, 0.7575], ["Si", 0.7331, 0.8582, 0.6385], ["N", 0.5665, 0.127, 0.7217], ["Si", 0.0726, 0.5653, 0.5115], ["O", 0.13, 0.1212, 0.4409], ["O", 0.3892, 0.3711, 0.5371], ["O", 0.0462, 0.0248, 0.7498], ["O", 0.1188, 0.1237, 0.9914], ["Si", 0.3255, 0.1046, 0.7775], ["N", 0.9237, 0.9459, 0.9014], ["O", 0.2091, 0.5052, 0.5114], ["O", 0.8135, 0.9799, 0.6287], ["O", 0.1611, 0.8193, 0.7272], ["N", 0.5386, 0.6259, 0.6014], ["O", 0.5896, 0.6409, 0.8937], ["O", 0.4801, 0.5675, 0.6829], ["N", 0.8259, 0.1448, 0.5725], ["O", 0.3567, 0.8929, 0.9951], ["Si", 0.1328, 0.8199, 0.4953], ["O", 0.797, 0.3522, 0.5273], ["O", 0.2262, 0.9, 0.5233], ["N", 0.3485, 0.47, 0.621], ["O", 0.3774, 0.2739, 0.9065], ["Si", 0.3196, 0.4166, 0.4953], ["O", 0.415, 0.0449, 0.5413], ["O", 0.4232, 0.8117, 0.5611], ["Si", 0.8416, 0.2173, 0.6222], ["Si", 0.4653, 0.2543, 0.7224], ["O", 0.1948, 0.1545, 0.7967], ["N", 0.1619, 0.3633, 0.8903], ["Si", 0.7455, 0.6069, 0.7795], ["O", 0.3063, 0.4562, 0.9592], ["O", 0.8107, 0.4027, 0.9737], ["Si", 0.7538, 0.2108, 0.5279], ["Si", 0.1976, 0.6799, 0.6425], ["O", 0.2837, 0.0315, 0.7342], ["O", 0.1451, 0.6228, 0.9977], ["Si", 0.245, 0.9372, 0.895], ["Si", 0.0487, 0.7217, 0.732], ["O", 0.567, 0.3838, 0.5932], ["Si", 0.6352, 0.6847, 0.9395], ["N", 0.9691, 0.5693, 0.6457]]}, "definitions": "The barrier for holes is the channel's valence edge less the insulator's, and that for electrons is the insulator's conduction edge less the channel's. By our own rule, the glass's valence edge passes over one filled level for every 20 anions, which in oxides usually puts it 0.2 to 0.7 eV under the highest, and with nitrogen can put it further. Its conduction edge passes over up to as many empty levels that are spread over fewer than ten atoms.", "run_times": ["r²SCAN and HSE06 on the channel's crystal in our DFT code (8 atoms): 26 s on 16 vCPUs (Intel Xeon).", "melt, quench and vibrations of the glass with PET-MAD, 6 runs (118 atoms): 2,823 to 2,901 s each on 4 vCPUs (AMD EPYC).", "r²SCAN relaxation of the glass in our DFT code, 6 runs (118 atoms): 81 to 374 s each on 16 vCPUs (AMD EPYC, Intel Xeon).", "levels of the glass in our DFT code, once with HSE06 and twice with dielectric-dependent PBE0, 6 runs (118 atoms): 159 to 203 s each on 16 vCPUs (AMD EPYC).", "melt and quench of the insulator on the channel with PET-MAD, 10 runs (239 atoms): 878 to 1,660 s each on 16 vCPUs (AMD EPYC).", "r²SCAN relaxation of the stack in our DFT code, 10 runs (239 atoms): 88 to 274 s each on 16 vCPUs (AMD EPYC, Intel Xeon)."]}